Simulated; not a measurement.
{"formula": "SrLaSe2", "space_group": "P4/mmm", "property": "relaxed structure and formation energy", "method": {"name": "r²SCAN+rVV10", "program": "dft"}, "notes": ["A learned potential took the relaxation's first steps, and DFT finished it. No distortion of lower symmetry was looked for, except any that an order of spins or orbitals brings, so the crystal may be unstable against one.", "The hull is built from a list of measured and predicted phases of these elements, in the same method. Most of those were relaxed by a learned potential and then loosely by DFT, which in a few left the potential's cell as it was.", "The states at the Fermi level are averaged over about 0.1 eV.", "A label such as Se1 counts that element's sites, in the structure's order.", "The formation energy is relative to fcc Sr (ferromagnetic in r²SCAN+rVV10, unlike the real metal; the moments lower that metal by about 8 meV per Sr atom), double hcp La and trigonal Se.", "Our list of phases has no other structure of this formula, so none was compared."], "structure": {"cell": {"a": 4.336, "c": 6.149}, "sites": [["Sr", "1a", 0, 0, 0], ["La", "1d", 0.5, 0.5, 0.5], ["Se", "1b", 0, 0, 0.5], ["Se", "1c", 0.5, 0.5, 0]], "relaxed_in": "r²SCAN+rVV10", "before_relaxation": {"source": "a calculated one from the Alexandria database", "space_group": "P4/mmm", "cell": {"a": 4.36, "c": 6.184}, "sites": [["Sr", "1a", 0, 0, 0], ["La", "1d", 0.5, 0.5, 0.5], ["Se", "1b", 0, 0, 0.5], ["Se", "1c", 0.5, 0.5, 0]]}}, "values": {"formation_energy_eV_per_atom": -2.293, "energy_above_hull_meV_per_atom": 38, "cohesive_energy_eV_per_atom": 5.19, "band_gap_eV": 0.0, "states_at_fermi_level_per_eV_per_atom": 0.36, "unenhanced_sommerfeld_coefficient_mJ_per_K2_per_mol_of_atoms": 0.85, "density_g_per_cm3": 5.52, "volume_Å3_per_atom": 28.9, "magnetic_order": "none", "dimensions_of_bonding": 3, "is_polar": false, "nearest_neighbours_Å": {"La–Se": 3.07, "Sr–Se": 3.07}, "neighbours": {"Sr": "6 Se at 3.07 Å [SrSe₆ octahedron]", "La": "6 Se at 3.07 Å [LaSe₆ octahedron]", "Se1": "4 La at 3.07 Å and 2 Sr at 3.07 Å", "Se2": "4 Sr at 3.07 Å and 2 La at 3.07 Å"}, "lowest_mixture_of_other_formulas": [{"formula": "LaSe", "space_group": "Fm-3m", "share_of_atoms": 0.5, "formation_energy_eV_per_atom": -2.274, "structure_is_from": "the Materials Project"}, {"formula": "SrSe", "space_group": "Fm-3m", "share_of_atoms": 0.5, "formation_energy_eV_per_atom": -2.388, "structure_is_from": "the Materials Project"}], "energy_above_that_mixture_meV_per_atom": 38}, "notes_on_the_results": {"notes": ["Through its 6 Se, Sr shares edges with 4 Sr and 8 La, and corners with 6 Sr (Sr–Se–Sr 180°). Through its 6 Se, La shares edges with 8 Sr and 4 La, and corners with 6 La (La–Se–La 180°).", "No lower state came from starting with parallel or opposed spins."], "on_the_method": {"known_error": "On compounds with a large volume per atom in our tests, it missed measured formation enthalpies by 0.06 eV per atom and volumes by 1.7% on average. Its competing phases and elements may have used any of our builds. Put on one zero, their energies agreed within 0.13 meV per atom in nine of ten, but about one magnetic run in fifty ended in another state."}}, "run_times": {"relaxation_and_ground_state": ["The learned potential PET-MAD, first guess at the structure, which DFT may not use (4 atoms): 9 s on 4 vCPUs (AMD EPYC).", "r²SCAN+rVV10 single point, 9 runs: from 8 s (4 atoms, 256 k-points, light settings) to 14 s (8 atoms, 128 k-points, spin-polarised, light settings) on 4 vCPUs (AMD EPYC), summing to 1.7 min.", "r²SCAN+rVV10 relaxation (4 atoms, 360 k-points, 4 steps): 8 s on 4 vCPUs (AMD EPYC).", "r²SCAN+rVV10 relaxation (4 atoms, 1,792 k-points, 4 steps): 11 s on 16 vCPUs (AMD EPYC).", "r²SCAN+rVV10 single point with band energies (4 atoms, 392 k-points, bands at 186 k-points): 13 s on 4 vCPUs (AMD EPYC).", "Together these used 12 vCPU-minutes."]}}